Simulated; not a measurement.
{"formula": "Hf2ZrCo2Si3", "space_group": "Cmcm", "property": "magnetic ground state among collinear orders", "method": {"name": "r²SCAN", "program": "dft", "known_error": "On metals of V to Ni other than oxides and halides in our tests, it told rightly whether a magnet has a net moment or is an antiferromagnet in 82 of 96, made strong magnets' net moments 14% too large on average, and gave moments to 13 of 22 that have no magnetic order. Its competing phases and elements may have used any of our builds. Put on one zero, their energies agreed within 0.13 meV per atom in nine of ten, but about one magnetic run in fifty ended in another state."}, "notes": ["The moments are spins alone, and a site's is that within a sphere whose radius is about 0.4 of its atom's shortest bond.", "The values with spin–orbit coupling rest on a further run, with no atom moved and the spins started along c. All the others leave it out.", "Moments that are too large can reverse the polarisation's sign, as they do in iron.", "r²SCAN puts the magnetic metals Cr, Fe and Co too low in energy beside many of their compounds, so one that has been made can seem unstable, most of all where that element is among its competing phases.", "In our tests r²SCAN made most magnetic metals' net moments too large, a few by over half. A weak moment can be several times too large, and even a large one may not be real."], "caution": "Some of these results are doubtful; see the notes after them.", "structure": {"cell": {"a": 3.823, "b": 9.909, "c": 12.83}, "sites": [["Hf", "8f", 0, 0.0771, 0.1156], ["Zr", "4c", 0, 0.3665, 0.25], ["Co", "8f", 0, 0.2207, 0.5795], ["Si", "4c", 0, 0.666, 0.25], ["Si", "8f", 0, 0.3895, 0.0423]], "relaxed_in": "r²SCAN", "starting_structure": "a calculated one, made by putting other elements into a structure from the Materials Project or the Crystallography Open Database and relaxing it with the learned potential PET-OMat"}, "values": {"magnetic_order": "ferromagnetic", "kind_of_order_is_decided_in_this_method": true, "net_moment_μB_per_formula_unit": 1.42, "magnetisation_T": 0.14, "site_moments_μB": {"Zr": 0.03, "Co": 0.71}, "spin_polarisation_at_fermi_level_percent": -34, "with_spin_orbit": {"sizes_of_spin_moments_μB": {"Co": 0.71}, "net_spin_moment_μB_per_formula_unit": 1.44}, "without_it_on_the_same_k_points": {"sizes_of_spin_moments_μB": {"Co": 0.72}, "net_spin_moment_μB_per_formula_unit": 1.45}, "list_of_orders": [{"order": "parallel spins", "energy_meV_per_magnetic_atom": 0}, {"order": "spins opposed in none of the Co–Co pairs at 2.86 Å, none at 4.37 Å and all at 4.83 Å", "energy_meV_per_magnetic_atom": 4.1}, {"order": "spins opposed in half of the Co–Co pairs at 2.86 Å, none at 4.37 Å and all at 4.83 Å", "energy_meV_per_magnetic_atom": 15.4}, {"order": "spins opposed in half of the Co–Co pairs at 2.86 Å, none at 4.37 Å and none at 4.83 Å", "energy_meV_per_magnetic_atom": 17.1}, {"order": "spins opposed in all of the Co–Co pairs at 2.86 Å, none at 4.37 Å and all at 4.83 Å (0.3 μB on Co)", "energy_meV_per_magnetic_atom": 24}]}, "ground_state": {"method": "r²SCAN", "program": "dft", "energy_above_hull_meV_per_atom": 19}, "notes_on_the_results": {"notes": ["By their coarse meshes of k-points, the list's energies can be several meV off.", "The polarisation is averaged over about 0.1 eV, and is negative since it favours the minority spin.", "This is the lowest state found from 15 collinear starts. The list's distances and energies, per Co, are from rougher runs with fewer k-points, on the structure relaxed from parallel spins. With the full k-points, and relaxed only where that promised a gain, the best other state lies 5.3 meV per Co higher. The list leaves out further states, from +24 up."]}}